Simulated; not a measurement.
{"formula": "CaYSc", "space_group": "C2/m", "property": "magnetic ground state among collinear orders", "method": {"name": "r²SCAN", "program": "dft", "known_error": "On metals with no moment on V to Ni or in an f shell in our tests, it told rightly whether a magnet has a net moment or is an antiferromagnet in 4 of 7, gave moments to 7 of 18 that have no magnetic order, and made weak magnets' moments several times too large. Its competing phases and elements may have used any of our builds. Put on one zero, their energies agreed within 0.13 meV per atom in nine of ten, but about one magnetic run in fifty ended in another state."}, "notes": ["The moments are spins alone, and a site's is that within a sphere whose radius is about 0.4 of its atom's shortest bond."], "caution": "Some of these results are doubtful; see the notes after them.", "values": {"magnetic_order": "antiferromagnetic", "kind_of_order_is_decided_in_this_method": true, "net_moment_μB_per_formula_unit": 0.0, "site_moments_μB": {"Ca": [0.07, -0.07], "Sc": [0.22, -0.22]}, "list_of_orders": [{"order": "the ground state's order (spins opposed in all of the Sc–Sc pairs at 3.08 Å)", "energy_meV_per_magnetic_atom": -1.9}, {"order": "no moments", "energy_meV_per_magnetic_atom": 0}]}, "structure": {"cell": {"a": 12.275, "b": 3.688, "c": 9.356, "beta": 111.02}, "sites": [["Ca", "4i", 0.1565, 0, 0.0819], ["Y", "4i", 0.4999, 0, 0.3118], ["Sc", "4i", 0.1967, 0, 0.5922]], "relaxed_in": "r²SCAN", "starting_structure": "a calculated one from the Alexandria database"}, "ground_state": {"method": "r²SCAN", "program": "dft", "energy_above_hull_meV_per_atom": 98}, "notes_on_the_results": {"notes": ["By their coarse meshes of k-points, the list's energies can be several meV off.", "Spins are opposed in all of the Sc–Sc pairs at 3.11 Å and in none at 3.69 Å. The spins form alternating (1 0 −2) layers, 2.3 Å apart. Only some starts reach its moments, and DFT often gives such a metal moments that the real one lacks, so this one's may not be real.", "This is the lowest state found from eight collinear starts. The list's distances and energies, per Sc, are from rougher runs with fewer k-points, on the structure relaxed from parallel spins. With the two compared states relaxed and with the full k-points, this state lies 5.8 meV per Sc below the state without moments."]}}